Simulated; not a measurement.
{"formula": "La4RhPd3", "space_group": "Pmm2", "property": "Bader charges", "method": {"name": "r²SCAN, with Bader's analysis of the density", "program": "our DFT code", "known_error": "In our tests on over 100 crystals, our DFT code's and VASP's mean charges of an element differed by 0.01 e in the median, and by about 0.3 e at most, in perchlorates, where our DFT code's match a calculation with all the electrons."}, "notes": ["Sites are numbered by element in the order of the structure's list, and are given only where an element's atoms differ by 0.05 e or more.", "A Bader charge is not an oxidation state: in a salt it's usually smaller, and in an alloy it also counts how the atoms share the space.", "Our own script averages the atoms' charges, and gives any maximum of the density on a bond between two like atoms of a non-metal or metalloid to those atoms.", "Electrons between the atoms, as in an electride, count as an atom's unless the density has a maximum there."], "values": {"mean_charges_e": {"La": 1.35, "Rh": -1.43, "Pd": -1.33}, "charges_of_unlike_sites_e": {"La1": 1.32, "La2": 1.4, "La3": 1.38, "La4": 1.32}, "mean_basin_volumes_Å3": {"La": 23.1, "Rh": 26.6, "Pd": 27.3}}, "structure": {"cell": {"a": 3.972, "b": 4.604, "c": 10.972}, "sites": [["La", "1a", 0, 0, 0], ["La", "1b", 0, 0.5, 0.2801], ["La", "1c", 0.5, 0, 0.5213], ["La", "1d", 0.5, 0.5, 0.7847], ["Rh", "1a", 0, 0, 0.7481], ["Pd", "1b", 0, 0.5, 0.5618], ["Pd", "1c", 0.5, 0, 0.2343], ["Pd", "1d", 0.5, 0.5, 0.0629]], "relaxed_in": "r²SCAN", "starting_structure": "a calculated one from the Alexandria database"}, "ground_state": {"method": "r²SCAN", "program": "our DFT code", "energy_above_hull_meV_per_atom": 3, "magnetic_order": "none"}, "run_times": {"this_property": ["Our DFT code, r²SCAN single point with Bader charges (8 atoms, 432 k-points): 50 s on 4 vCPUs (Intel Xeon)."]}}